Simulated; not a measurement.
{"series": "Se in place of As at the dislocations of GaAs", "what_changes": "the dislocation", "about": "These values are gathered from the members' own records, and the series may have further members that aren't given here. A pair of members is compared in the methods that have both. The methods disagree on it if two put it in opposite orders, each by more than any stated margin, and it's otherwise too close to tell if one is within that margin. Signs are counted likewise. A percentage is null where the mean size is within the margin. Agreement between methods doesn't show that they're right.", "quantities": [{"quantity": "the binding energy at the best place found, with the Fermi level at mid-gap unless a note says otherwise, in eV (positive for attraction)", "methods_and_checks": ["Plane-wave PAW DFT, on periodic arrays of dislocations 1 to 4 nm apart. r²SCAN relaxed the structures, and the other methods are single points. This kind of calculation missed its small check against measurements. In Si, r²SCAN binds neutral O 44% and neutral B 90% more strongly than measured, and neutral Au 53% more weakly, though measurements average over sites. A weaker check of sites, mostly against images of nitride alloys, passed with 9 of 10: in eight cases in GaN, AlN and diamond (four from one experiment) r²SCAN puts the solute on the observed side of the core, as its size alone would, and in GaN it picks the dislocation that gathers more Al, but not the one that gathers more Mg. Binding energies in other hosts, and the charge levels, are unchecked."], "members": [{"member": "30° Shockley partial (As core)", "note": "Its charge is −1 at the core and +1 in the perfect crystal. Its record lists doubts.", "r²SCAN": 0.7, "HSE06": 0.59, "dielectric-dependent r²SCAN hybrid": 0.72}, {"member": "30° Shockley partial (Ga core)", "note": "Its charge is +1 at the core and +1 in the perfect crystal. Its record lists doubts."}, {"member": "90° Shockley partial (As core; double period)", "note": "Its charge is −1 at the core and +1 in the perfect crystal. Its record lists doubts.", "r²SCAN": 0.8}, {"member": "90° Shockley partial (Ga core; double period)", "note": "Its charge is +1 at the core and +1 in the perfect crystal. Its record lists doubts."}, {"member": "Frank partial of vacancy type (As core)", "note": "Its charge is +1 at the core and +1 in the perfect crystal. Its Fermi level is 58% of the way up the gap. Its record lists doubts.", "r²SCAN": 0.85, "HSE06": 0.8, "dielectric-dependent r²SCAN hybrid": 0.88}, {"member": "Frank partial of vacancy type (Ga core)", "note": "Its charge is +1 at the core and +1 in the perfect crystal. Its record lists doubts.", "r²SCAN": 0.29, "HSE06": 0.29, "dielectric-dependent r²SCAN hybrid": 0.29}, {"member": "Lomer edge dislocation (As core)", "note": "Its charge is +1 at the core and +1 in the perfect crystal. Its Fermi level is 47% of the way up the gap. In r²SCAN the clean cell would itself take up charge at that Fermi level, so the neutral line isn't the true reference there. Its record lists other doubts.", "r²SCAN": 0.04, "HSE06": 0.04, "dielectric-dependent r²SCAN hybrid": 0.04}, {"member": "Lomer edge dislocation (Ga core)", "note": "Its charge is +1 at the core and +1 in the perfect crystal. Its Fermi level is 47% of the way up the gap. In r²SCAN the clean cell would itself take up charge at that Fermi level, so the neutral line isn't the true reference there. Its record lists other doubts.", "r²SCAN": 0.83, "HSE06": 0.86, "dielectric-dependent r²SCAN hybrid": 0.86}, {"member": "perfect screw dislocation (glide set)", "note": "Its charge is −1 at the core and +1 in the perfect crystal.", "r²SCAN": 0.44, "dielectric-dependent r²SCAN hybrid": 0.48}, {"member": "perfect 60° dislocation (As core)", "note": "Its charge is +1 at the core and +1 in the perfect crystal. Its record lists doubts.", "r²SCAN": 0.4, "HSE06": 0.41, "dielectric-dependent r²SCAN hybrid": 0.41}, {"member": "perfect 60° dislocation (Ga core)", "note": "Its charge is +1 at the core and +1 in the perfect crystal. Its record lists doubts.", "r²SCAN": 0.23, "HSE06": 0.22, "dielectric-dependent r²SCAN hybrid": 0.23}]}]}